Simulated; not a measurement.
{"formula": "Pu2O3", "space_group": "Ia-3", "property": "refractive index and optical absorption", "method": {"name": "r²SCAN by independent particles, moved to HSE06's gap, without excitons, local fields, phonons or spin–orbit coupling", "program": "dft", "known_error": "In our test on PbTe, whose gap spin–orbit coupling nearly closes, this method falsely made it a solar cell of 28% efficiency."}, "notes": ["Spin–orbit coupling, which is left out, splits a partly filled f shell, and may change the gap and this spectrum markedly.", "The onsets share the error of HSE06's gap. We have no test on such magnets, and in our tests on four magnetic dioxides of actinides HSE06 missed the measured gap by 0.3 eV on average.", "The remaining notes are on the crystal's structure and ground state.", "A partly filled 5f shell has several states in r²SCAN, and a calculation can end in one that is up to 0.1 eV per atom above the lowest, with another gap and another ranking of the magnetic orders.", "r²SCAN puts the filled 5f levels of plutonium too high and the empty ones too low, so the real gap may be much wider than r²SCAN's, as it was by 1.5 to 2 eV in our tests of three dioxides.", "With spin–orbit coupling a gap in r²SCAN is usually too narrow, so it needn't be nearer the real one than the gap without.", "r²SCAN can choose the wrong magnetic order, or give one to a crystal that really has none."], "caution": "Some of these results are doubtful; see the notes after them.", "structure": {"cell": {"a": 10.996}, "sites": [["Pu", "8a", 0, 0, 0], ["Pu", "24d", 0.2742, 0, 0.25], ["O", "48e", 0.103, 0.1369, 0.6301]], "relaxed_in": "r²SCAN", "starting_structure": "a calculated one from the Materials Project"}, "values": {"refractive_index_at_long_wavelengths": 2.77, "electronic_permittivity": 7.65, "refractive_index_at_589_nm": 2.82, "abbe_number": null, "onset_of_direct_absorption_at_1_per_μm_eV": 1.39, "onset_above_band_gap_eV": 0.08, "onset_of_direct_absorption_at_10_per_μm_eV": 1.53, "direct_absorption_at_589_nm_per_μm": 32, "efficiency_of_an_ideal_solar_cell_0.5_μm_thick_by_direct_absorption_percent": 30.8}, "measured": ["Measured on Pu2O3 (phase not stated): refractive index 2.44 (at 671 nm)."], "ground_state": {"method": "r²SCAN", "program": "dft", "energy_above_hull_meV_per_atom": 0, "magnetic_order": "ferromagnetic"}, "notes_on_the_results": {"notes": ["Spin–orbit coupling takes much of r²SCAN's gap, so this spectrum, which lacks it, may be far from the real one.", "Every transition is moved up by 1.18 eV, which makes the least direct gap 1.37 eV, as in HSE06. The band gap in HSE06 is 1.30 eV, and without phonons nothing is absorbed between the two.", "The transition across r²SCAN's least direct gap, at Γ, is weak: its Kane energy 2|p|²/m is 0.02 eV, as a mean over polarisations. That is summed over the 2 transitions within about 0.03 eV of the lowest. No transition at that point up to 3.0 eV higher has a mean Kane energy of 1 eV.", "Some polarisation reaches 1 per μm at 1.37 eV, and at 1.45 eV all of them do, a spread of 0.08 eV.", "Up to 8 eV, the mean ε₂, smoothed by 0.1 eV, has a peak of 8.2 at 1.9 eV.", "Light of 589 nm lies above the direct gap, so the index there is the real part of a complex one, which we haven't tested and which can change fast with the wavelength. The mean index doesn't rise from 656 nm to 486, where it is 3.10 and 2.13, so it has no Abbe number.", "Sunlight (AM1.5G) offers 35.7 mA/cm² above the band gap of 1.30 eV, of which a film 500 nm thick on a mirror, with no reflection at its front, absorbs 33.3 by direct transitions. With only the radiative loss of a perfect absorber with that gap, a film's efficiency would be 30.8%. That is as uncertain as the absorption near the edge.", "The shift exceeds the gap that it corrects, so the strength of the absorption near the edge is uncertain. Where that absorption is strong, the index is uncertain too, even at long wavelengths. In a magnet one shift for all transitions is crude, and those within an ion's own shell, which colour many such crystals, are missing. Its magnetic order, with its orbitals, has less symmetry than the given structure, and so adds to any difference between polarisations. Domains, or warmth, would average that part out. With Pu, spin–orbit coupling could lower the edge by anything from almost nothing to about 1.2 eV, and no value from this spectrum is corrected for that. If p, d or f levels of Pu form a band edge, spin–orbit coupling mixes them, which can brighten a weak or forbidden transition, though not one that parity forbids, and can shrink the spread between polarisations. r²SCAN misplaces the f levels of Pu, so the transitions from or to them are unreliable.", "The order of its spins splits polarisations that the given structure makes alike, so the spread of the onsets is unsure, and the birefringence may owe something to that order.", "The remaining notes are on the crystal's structure and ground state.", "The ground state's moments on plutonium are the spins alone, without the orbital moments that spin–orbit coupling brings. The real moments on plutonium, and their order, may be quite different, or they may vanish.", "A distortion to a lower symmetry strains the crystal by up to 0.4% and shifts atoms by up to 0.02 Å, which is averaged out in the structure that is given."]}, "run_times": {"this_property": ["HSE06 single point with band energies, 2 runs (40 atoms, 16 k-points, bands at 3 k-points, spin-polarised): 26 to 30 min each on 32 vCPUs (AMD EPYC).", "PBEsol+U single point, 2 runs (40 atoms, 4 k-points, spin-polarised): 1.7 to 2.5 min each on 4 vCPUs (AMD EPYC).", "PBEsol+U search for the lowest filling of the orbitals (40 atoms, 4 k-points, spin-polarised, light settings): 3.5 min on 16 vCPUs (AMD EPYC).", "r²SCAN single point with independent-particle optics (40 atoms, 72 k-points, 326 empty bands, k·p interpolation between the k-points, spin-polarised): 46 min on 32 vCPUs (Intel Xeon).", "r²SCAN single point with independent-particle optics (40 atoms, 72 k-points, 1 k-point for the optics, 239 empty bands, spin-polarised): 8.2 min on 16 vCPUs (AMD EPYC).", "Together these used 58 vCPU-hours."]}}